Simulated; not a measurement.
{"formula": "Cd2OSe", "space_group": "Pnma", "property": "lattice thermal conductivity", "of": {"temperature_K": 600}, "method": {"name": "the phonons' Boltzmann equation with three-phonon, four-phonon and isotope scattering but none by electrons, and wave-like tunnelling between branches, on forces from r²SCAN", "program": "The DFT code, phono3py 4.13 and FourPhonon 1.3, with our own scripts for the force constants", "known_error": "In our tests near 300 K, some in PBEsol, crystals that were too anharmonic for this method or had imaginary modes came out at 0.3 to 4 times the measured value."}, "notes": ["The crystal is taken as perfectly ordered, and any mixing of its elements on one kind of site, as in a solid solution, would usually lower the conductivity, and greatly if their masses differ widely.", "In r²SCAN the crystal has no gap, or one of under 0.1 eV. Heat that electrons carry, which is most of a good metal's, is left out, and so is their scattering of phonons. In our test, InAs, InSb and black phosphorus, whose calculated gaps are under 0.1 eV, came within 13% of their measured conductivities. Cu, TiC and θ-TaN came within 15% of the lattice's part in published calculations that have that scattering, but W was 4 times as high. Al was about 2 to 3.5 times as high as published even without it. TiN, HfN, TaC and NbC, which were checked for their high values, were 4 to 9 times as high as published lattice parts.", "An element's sites are numbered in the order in which the structure lists them.", "The supercells' electrons are smeared by 0.2 eV, which weakens any anomaly that comes from the Fermi surface.", "Wavevectors q are in the reciprocal axes of the conventional cell."], "caution": "Some of these results are doubtful; see the notes after them.", "values": {"conductivity_W_per_m_K": null}, "structure": {"cell": {"a": 6.108, "b": 3.805, "c": 13.996}, "sites": [["Cd", "4c", 0.1328, 0.25, 0.1899], ["Cd", "4c", 0.2915, 0.25, 0.9127], ["O", "4c", 0.2764, 0.25, 0.3299], ["Se", "4c", 0.2359, 0.25, 0.5706]], "relaxed_in": "r²SCAN", "starting_structure": "a calculated one from the Open Quantum Materials Database"}, "ground_state": {"method": "r²SCAN", "program": "dft", "energy_above_hull_meV_per_atom": 115, "magnetic_order": "none"}, "notes_on_the_results": {"notes": ["The conductivity isn't settled, since in displacements as large as thermal motion's at 600 K the cubic forces are 36.6% of the harmonic ones, and we trust force constants of the lattice at rest only up to 30%. The fitted force constants give no imaginary phonon.", "Its phonons' widths are on average 11.3% of their frequencies, where we trust this perturbation theory only up to 8%. Without four-phonon scattering, whose calculated rates are unsure once they are so high, the mean width would be 7.1%. The solution itself came to 0.66 W/(m K), as a mean over directions. That and the figures below may be far off, and count as no values. In our tests, crystals that were too anharmonic mostly came out at 0.4 to 0.9 times their measured conductivities, but CuI at 4 times. The force constants were fitted to the forces in 86 randomly displaced supercells, without the long-range forces of Born charges, which need a gap.", "By direction, the solution came to 0.52 W/(m K) along a, 0.92 along b and 0.55 along c.", "The heat capacity is 1.99 MJ/(m³ K). In displacements as large as classical thermal motion's, the cubic forces are 37% of the harmonic ones. The strongest bonds set that figure, which says little of a loosely held atom. Over all the modes, most of which carry little heat, the phonons' widths are on average 11.3% of their frequencies, and would be 7.1% without four-phonon scattering. Four-phonon collisions make 34% of the scattering of those that carry the heat.", "Half of the heat is carried by phonons below 45 cm⁻¹, and nine tenths below 169, in a spectrum that reaches 487 and whose widest gap runs from 200 to 295. Half is carried by free paths of over 1.7 nm, in modes that hold 3.1% of the heat capacity. Half is carried by phonons that are faster than 1.5 km/s, and half by those that live longer than 1.3 ps. These medians follow whichever modes still carry the heat, so more scattering can raise them.", "By frequency, in steps of 50 cm⁻¹ from zero, the shares of the heat are 55, 25, 7, 6, 0, 0 and 5%, with 2% above 350. By branch, counted from the lowest at each wavevector, the first 6 carry 13, 21, 6, 3, 6 and 3%, and the other 42 together 46%.", "These are the 8 modes with the largest shares of the heat on this mesh of 405 wavevectors, each with its number of equivalent wavevectors, its frequency, speed and lifetime, and their joint share: branch 2 at q = (0, 1/15, 0), ×2, 10 cm⁻¹, 1.8 km/s, 60 ps, 4.5%; branch 2 at q = (1/9, 0, 0), ×2, 10 cm⁻¹, 1.5 km/s, 38 ps, 2.2%; branch 1 at q = (0, 1/15, 1/3), ×4, 16 cm⁻¹, 1.6 km/s, 16 ps, 2.1%; branch 2 at q = (0, 1/15, 1/3), ×4, 19 cm⁻¹, 1.9 km/s, 10.0 ps, 2.1%; branch 3 at q = (0, 1/15, 0), ×2, 25 cm⁻¹, 4.0 km/s, 5.0 ps, 1.9%; branch 2 at q = (1/9, 1/15, 0), ×4, 13 cm⁻¹, 1.5 km/s, 18 ps, 1.8%; branch 1 at q = (1/9, 1/15, 1/3), ×8, 14 cm⁻¹, 1.6 km/s, 6.2 ps, 1.4%; branch 5 at q = (0, 0, 1/3), ×2, 31 cm⁻¹, 3.6 km/s, 2.8 ps, 1.4%. The modes nearest Γ also stand for the longer waves that the mesh misses, so their shares, and those of the lowest frequencies, depend on the mesh. The four-phonon rates are sampled at random, so the lifetime and share of a mode that is scattered mostly that way can be far off.", "It would be 41% higher without four-phonon scattering, the same with one isotope of each element, and 1% lower by relaxation times, which treat every collision as resisting the flow. Tunnelling between modes gives 38% of it, or 0.25 W/(m K), which is left out of the shares of the heat above. Our own correction for the longest sound waves, which phono3py's mesh samples poorly, gives 6% of the conductivity. In grains of 100 nm, whose walls scatter every phonon, it is 0.63 W/(m K), or 95% as much. That includes 0.25 W/(m K) of tunnelling, which was calculated again with the walls' scattering added to the modes' widths. Of the heat in those grains, tunnelling aside, half is carried below 49 cm⁻¹ and nine tenths below 177, and the lowest three branches carry 36%. With tunnelling, the conductivity within such a grain is 0.50 W/(m K) along a, 0.86 along b and 0.53 along c. Tunnelling isn't calculated again for the mean values without four-phonon scattering and with one isotope of each element, but is held at 0.25 W/(m K).", "By the fitted force constants, the lowest optical mode at Γ is 24 cm⁻¹, moving the atoms mostly along b, with 68% of its kinetic energy on Cd (40% on Cd2 and 28% on Cd1) and 23% on Se; and the lowest mode of the waves that double the cell, at q = (0, 0, 1/2), is 13 cm⁻¹, moving the atoms mostly along b, with 70% of its kinetic energy on Cd (36% on Cd2 and 34% on Cd1) and 24% on Se. Under 40 cm⁻¹ the fit can be off by tens of cm⁻¹, and can hide a weak instability. A mode can be low because its atoms are heavy, so these shares needn't show which atom is held most loosely.", "At 600 K its phonons are strongly damped. Heat then also shifts their frequencies, which is left out, and can change the value by a third or more.", "A separate calculation of its harmonic spectrum, by frozen waves, found no imaginary mode at its own wavevectors.", "The remaining notes are on the crystal's structure and ground state.", "Another structure of this formula, one from Alexandria in space group I-42d, lies 31 meV per atom below the crystal.", "The ground state's bands, in r²SCAN, touch or overlap only slightly, and that functional can close a real gap."]}, "run_times": {"this_property": ["Drawing of randomly displaced supercells: 3 s on 4 vCPUs (AMD EPYC).", "r²SCAN single point, 90 runs: from 22 s (48 atoms, 24 k-points) to 4.1 min (80 atoms, 16 k-points) on 16 vCPUs, summing to 1.8 h.", "phono3py and FourPhonon, phonon Boltzmann transport with three-phonon scattering and randomly sampled four-phonon processes, after a fit of force constants to given forces (16 atoms, 405 three-phonon q-points): 3.2 min on 16 vCPUs (AMD EPYC).", "Together these used 30 vCPU-hours."]}}